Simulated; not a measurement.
{"formula": "Sr2La3CoFe4O15", "space_group": "R3m", "property": "phonon spectrum", "method": {"name": "harmonic phonons by finite displacements in r²SCAN+U", "program": "Our DFT code for the forces and phonopy 4.13 for the interpolation, with our own scripts for the force constants and sums", "known_error": "In our tests of r²SCAN, 11 of 136 crystals with a measured structure had an imaginary mode, and in 7 crystals whose lowest mode was at 20i to 73i cm⁻¹, VASP's lay within 9 cm⁻¹ of it."}, "notes": ["The force constants are from frozen waves at 4 distinct wavevectors, on a superlattice that is at least 10 Å across.", "The electrons are smeared by 0.15 eV, which weakens any anomaly that comes from the Fermi surface.", "The zone's boundary is listed only where a wave doubles the cell.", "r²SCAN can invent an imaginary mode in a magnetic metal: in our test it gave a stable ferromagnet (hcp Co) a large one, in two programs.", "The k-points can move a metal's low modes far: in our tests a denser mesh raised one by half in one metal, and made a large imaginary one real in another.", "The dispersion's lines are in the reciprocal axes of the conventional cell, and run from Γ up to the wave that doubles the primitive cell. A point with * is interpolated, which is least sure for the lowest branches, and can make a real mode imaginary.", "A negative frequency is an imaginary one.", "Wavevectors q are in the reciprocal axes of the conventional cell.", "The remaining notes are on the crystal's structure and ground state.", "r²SCAN+U can choose the wrong magnetic order, or give one to a crystal that really has none."], "caution": "Some of these results are doubtful; see the notes after them.", "values": {"has_imaginary_modes": true, "most_imaginary_frequency_cm-1": -149, "most_imaginary_at": "q = (0, 0, 3/2)", "highest_frequency_cm-1": 737, "optical_frequencies_at_gamma_cm-1": [-127, -120, -100, -100, -44, -44, 75, 75, 86, 86, 101, 101, 106, 110, 120, 120, 121, 132, 132, 134, 144, 155, 155, 162, 165, 165, 220, 236, 238, 244, 244, 254, 274, 274, 289, 289, 297, 300, 300, 322, 322, 327, 327, 338, 364, 365, 365, 376, 376, 395, 395, 401, 401, 408, 414, 414, 418, 427, 450, 522, 522, 527, 572, 572, 597, 600, 600, 613, 613, 629, 715, 737], "frequencies_at_zone_boundary_cm-1": {"q = (0, 0, 3/2)": [-149, -133, -133, -71, 48, 48, 55, 55, 84, 84, 91, 98, 102, 102, 106, 112, 112, 118, 118, 124, 124, 128, 130, 143, 149, 149, 157, 157, 160, 188, 229, 249, 249, 251, 280, 280, 285, 285, 296, 296, 297, 301, 310, 310, 339, 339, 347, 360, 360, 378, 385, 385, 388, 388, 399, 403, 403, 404, 413, 413, 433, 455, 519, 519, 525, 579, 579, 594, 594, 599, 615, 615, 647, 713, 732], "q = (0, 1/2, 1)": [-94, 67, 78, 81, 82, 88, 88, 89, 96, 106, 110, 114, 123, 124, 126, 133, 142, 146, 150, 154, 159, 163, 164, 182, 189, 198, 201, 227, 229, 235, 243, 254, 263, 265, 272, 279, 284, 294, 297, 298, 302, 309, 313, 317, 319, 324, 327, 328, 342, 354, 361, 369, 386, 402, 402, 423, 426, 440, 446, 453, 460, 471, 507, 526, 537, 574, 574, 582, 588, 613, 613, 620, 631, 697, 720], "q = (1/2, 0, 1/2)": [-64, -29, 67, 78, 81, 85, 86, 90, 94, 102, 113, 118, 119, 124, 127, 134, 146, 152, 155, 158, 160, 164, 166, 176, 177, 207, 212, 214, 233, 241, 249, 253, 259, 268, 272, 274, 278, 286, 296, 296, 300, 311, 313, 317, 319, 320, 323, 336, 341, 356, 363, 384, 389, 390, 399, 425, 426, 442, 447, 454, 461, 469, 511, 528, 537, 570, 571, 588, 593, 603, 611, 621, 634, 698, 722]}, "dispersion_cm-1": {"(ζ, 0, 0)": {"ζ = 0": [-127, -120, -100, -100, -44, -44, 0, 0, 0, 75, 75, 86, 86, 101, 101, 106, 110, 120, 120, 121, 132, 132, 134, 144, 155, 155, 162, 165, 165, 220, 236, 238, 244, 244, 254, 274, 274, 289, 289, 297, 300, 300, 322, 322, 327, 327, 338, 364, 365, 365, 376, 376, 395, 395, 401, 401, 408, 414, 414, 418, 427, 450, 522, 522, 527, 572, 572, 597, 600, 600, 613, 613, 629, 715, 737], "ζ = 3/4*": [-115, -48, 29, 50, 67, 67, 73, 80, 85, 88, 96, 103, 109, 114, 115, 123, 123, 126, 131, 140, 144, 145, 152, 155, 157, 167, 189, 198, 204, 224, 228, 247, 252, 263, 273, 280, 283, 290, 292, 292, 296, 303, 305, 315, 325, 334, 346, 355, 358, 361, 372, 374, 388, 390, 403, 404, 417, 425, 425, 442, 454, 461, 506, 516, 550, 569, 577, 585, 594, 600, 613, 620, 642, 701, 730], "ζ = 1*": [-146, -128, -128, -82, 36, 36, 63, 63, 68, 79, 79, 95, 95, 105, 105, 106, 111, 118, 118, 126, 129, 129, 132, 148, 152, 152, 156, 159, 159, 194, 227, 248, 248, 252, 277, 277, 282, 288, 288, 297, 297, 308, 311, 311, 338, 338, 341, 360, 360, 372, 382, 382, 391, 391, 401, 402, 402, 411, 413, 413, 432, 454, 520, 520, 526, 577, 577, 595, 595, 599, 615, 615, 641, 714, 733], "ζ = 3/2": [-94, 67, 78, 81, 82, 88, 88, 89, 96, 106, 110, 114, 123, 124, 126, 133, 142, 146, 150, 154, 159, 163, 164, 182, 189, 198, 201, 227, 229, 235, 243, 254, 263, 265, 272, 279, 284, 294, 297, 298, 302, 309, 313, 317, 319, 324, 327, 328, 342, 354, 361, 369, 386, 402, 402, 423, 426, 440, 446, 453, 460, 471, 507, 526, 537, 574, 574, 582, 588, 613, 613, 620, 631, 697, 720]}, "(ζ, ζ, 0)": {"ζ = 0": [-127, -120, -100, -100, -44, -44, 0, 0, 0, 75, 75, 86, 86, 101, 101, 106, 110, 120, 120, 121, 132, 132, 134, 144, 155, 155, 162, 165, 165, 220, 236, 238, 244, 244, 254, 274, 274, 289, 289, 297, 300, 300, 322, 322, 327, 327, 338, 364, 365, 365, 376, 376, 395, 395, 401, 401, 408, 414, 414, 418, 427, 450, 522, 522, 527, 572, 572, 597, 600, 600, 613, 613, 629, 715, 737], "ζ = 1/3*": [76, 80, 81, 82, 84, 85, 86, 98, 101, 103, 107, 124, 126, 133, 134, 137, 141, 146, 154, 161, 175, 178, 188, 194, 202, 204, 209, 222, 229, 231, 236, 237, 242, 250, 253, 282, 285, 287, 296, 300, 301, 305, 313, 324, 326, 332, 345, 348, 351, 357, 363, 367, 369, 376, 388, 437, 441, 450, 452, 454, 466, 466, 510, 519, 552, 568, 577, 583, 588, 596, 611, 626, 634, 696, 718], "ζ = 1/2": [-94, 67, 78, 81, 82, 88, 88, 89, 96, 106, 110, 114, 123, 124, 126, 133, 142, 146, 150, 154, 159, 163, 164, 182, 189, 198, 201, 227, 229, 235, 243, 254, 263, 265, 272, 279, 284, 294, 297, 298, 302, 309, 313, 317, 319, 324, 327, 328, 342, 354, 361, 369, 386, 402, 402, 423, 426, 440, 446, 453, 460, 471, 507, 526, 537, 574, 574, 582, 588, 613, 613, 620, 631, 697, 720]}, "(0, 0, ζ)": {"ζ = 0": [-127, -120, -100, -100, -44, -44, 0, 0, 0, 75, 75, 86, 86, 101, 101, 106, 110, 120, 120, 121, 132, 132, 134, 144, 155, 155, 162, 165, 165, 220, 236, 238, 244, 244, 254, 274, 274, 289, 289, 297, 300, 300, 322, 322, 327, 327, 338, 364, 365, 365, 376, 376, 395, 395, 401, 401, 408, 414, 414, 418, 427, 450, 522, 522, 527, 572, 572, 597, 600, 600, 613, 613, 629, 715, 737], "ζ = 3/4*": [-143, -122, -122, -93, 28, 28, 52, 62, 62, 72, 72, 90, 90, 103, 103, 106, 114, 119, 119, 124, 130, 130, 133, 152, 153, 153, 153, 161, 161, 202, 225, 247, 247, 253, 272, 275, 275, 289, 289, 299, 299, 308, 313, 313, 336, 336, 337, 361, 361, 369, 380, 380, 392, 392, 402, 402, 403, 414, 414, 415, 431, 452, 521, 521, 526, 575, 575, 597, 597, 599, 614, 614, 636, 714, 735], "ζ = 3/2": [-149, -133, -133, -71, 48, 48, 55, 55, 84, 84, 91, 98, 102, 102, 106, 112, 112, 118, 118, 124, 124, 128, 130, 143, 149, 149, 157, 157, 160, 188, 229, 249, 249, 251, 280, 280, 285, 285, 296, 296, 297, 301, 310, 310, 339, 339, 347, 360, 360, 378, 385, 385, 388, 388, 399, 403, 403, 404, 413, 413, 433, 455, 519, 519, 525, 579, 579, 594, 594, 599, 615, 615, 647, 713, 732]}}, "density_of_states": {"bin_width_cm-1": 40, "percent_of_modes": [0, 4, 11, 11, 7, 5, 7, 11, 8, 7, 5, 5, 2, 2, 6, 5, 0, 2, 1], "percent_imaginary": 2.2}, "mean_frequency_cm-1": null, "zero_point_energy_meV_per_atom": null, "vibrational_entropy_J_per_K_mol_atoms": null, "isochoric_heat_capacity_J_per_K_mol_atoms": null}, "structure": {"cell": {"a": 5.465, "c": 33.493}, "sites": [["Sr", "3a", 0, 0, 0], ["Sr", "3a", 0, 0, 0.2045], ["La", "3a", 0, 0, 0.3975], ["La", "3a", 0, 0, 0.605], ["La", "3a", 0, 0, 0.8021], ["Co", "3a", 0, 0, 0.3016], ["Fe", "3a", 0, 0, 0.1017], ["Fe", "3a", 0, 0, 0.5027], ["Fe", "3a", 0, 0, 0.701], ["Fe", "3a", 0, 0, 0.9036], ["O", "9b", 0.163, 0.837, 0.3348], ["O", "9b", 0.1642, 0.8358, 0.7375], ["O", "9b", 0.1652, 0.8348, 0.5342], ["O", "9b", 0.1713, 0.8287, 0.1357], ["O", "9b", 0.1683, 0.8317, 0.9352]], "relaxed_in": "r²SCAN+U (U = 2.3 eV on Co and 2.5 eV on Fe)", "starting_structure": "a calculated one from the Materials Project"}, "ground_state": {"method": "r²SCAN+U", "program": "our DFT code", "energy_above_hull_meV_per_atom": 23, "magnetic_order": "antiferromagnetic", "kind_of_order_is_decided_in_this_method": false}, "notes_on_the_results": {"notes": ["The imaginary modes weren't calculated again with more k-points, although too few can make one where the bands are steep.", "There are imaginary modes at 4 of the 4 wavevectors that were calculated. The lowest calculated mode is 149i cm⁻¹ at q = (0, 0, 3/2). It has 100% of its kinetic energy on O, and moves the atoms mostly perpendicular to c. O moves furthest. So the crystal, as calculated, would distort at 0 K, unless zero-point motion prevents it. Heat can make such a structure stable, which harmonic phonons can't show.", "The sums over the modes don't count as values, since they need every mode to be real. With every imaginary mode, which is 2.2% of all, taken as a real one of the same size, the sums over the zone give a mean frequency of 302 cm⁻¹, a zero-point energy of 56.2 meV per atom, and at 298 K an entropy of 23.3 and a heat capacity of 20.4 J/(K·mol of atoms). The lowest gap in the spectrum runs from 471 to 502 cm⁻¹.", "It's calculated as a metal, without LO–TO splitting, so if the real crystal has a gap, the top of each band of modes may be too low.", "The forces are those of its calculated antiferromagnetic order at 0 K.", "The remaining notes are on the crystal's structure and ground state.", "The magnetic order is undecided, since a last start reached a state below the one that is given, and no other orders were tried there.", "Against the structure on which the magnetic orders were first compared, the lowest one's relaxation shifts atoms by up to 0.05 Å.", "Relaxed from bonds that are long and short in turn from ion to ion, which the starting structure's symmetry forbids, the crystal reaches a state with opposed spins that lies 68 meV per Co or Fe atom below the state that is given. That shifts atoms by up to 0.29 Å, and the gain includes any tilts or other moves that come with it. So it would distort, and the values are the undistorted crystal's.", "The crystal comes out as a metal with its U, which suits insulators: a U favours moments, and an order of charges or orbitals that would open a gap can be missed."]}, "run_times": {"this_property": ["Our DFT code, r²SCAN+U single point, 61 runs (50 atoms, 100 k-points, spin-polarised): 63 s to 18 min each on 16 vCPUs, summing to 8.6 h.", "Our DFT code, r²SCAN+U single point, 90 runs (100 atoms, 50 k-points, spin-polarised): 8.0 to 24 min each on 32 vCPUs, summing to 22 h.", "phonopy, phonon spectrum and thermal properties from given force constants (25 atoms): 3 s on 4 vCPUs (AMD EPYC).", "phonopy, phonon density of states from given force constants (25 atoms): 3 s on 4 vCPUs (AMD EPYC).", "phonopy, phonon dispersion from given force constants (25 atoms): 2 s on 4 vCPUs (AMD EPYC).", "Together these used 849 vCPU-hours."]}}